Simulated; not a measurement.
{"formula": "Rb3NaTiO4", "space_group": "P2_1/c", "property": "refractive index and optical absorption", "method": {"name": "r²SCAN by independent particles, moved to HSE06's gap, without excitons, local fields, phonons or spin–orbit coupling", "program": "dft", "known_error": "In our tests on 54 crystals with direct gaps over 1.2 eV, it missed the refractive index measured below the gap by 3% on average, while Abbe numbers were about a quarter too high, and absorption near the edge was often only half the measured."}, "notes": ["The onsets share the error of HSE06's gap. In our tests on 35 oxides of early transition metals to which it gave over 4 eV, HSE06's gap was always wider than the measured one, mostly an edge of absorption, by 1.0 eV on average.", "The remaining notes are on the crystal's structure and ground state.", "In a wide-gap oxide of Ti, V, Nb, Ta, Mo or W, the gap in r²SCAN is typically 0 to 15% below the measured edge of absorption, by our tests."], "structure": {"cell": {"a": 10.734, "b": 6.391, "c": 10.872, "beta": 112.67}, "sites": [["Rb", "4e", 0.0359, 0.1552, 0.168], ["Rb", "4e", 0.3187, 0.6227, 0.8921], ["Rb", "4e", 0.4587, 0.1188, 0.8121], ["Na", "4e", 0.1273, 0.6114, 0.1079], ["Ti", "4e", 0.241, 0.137, 0.9846], ["O", "4e", 0.1117, 0.1596, 0.4601], ["O", "4e", 0.2088, 0.0232, 0.8212], ["O", "4e", 0.2326, 0.5732, 0.5968], ["O", "4e", 0.4098, 0.249, 0.546]], "relaxed_in": "r²SCAN", "starting_structure": "a calculated one from the Materials Project"}, "values": {"refractive_index_at_long_wavelengths": 1.71, "electronic_permittivity": 2.91, "refractive_index_at_589_nm": 1.73, "refractive_index_at_589_nm_by_polarisation": {"at 11° from c": 1.73, "along b": 1.73, "at 33° from a": 1.74}, "birefringence_at_long_wavelengths": 0.01, "birefringence_at_589_nm": 0.011, "abbe_number": 37, "onset_of_direct_absorption_at_1_per_μm_eV": 5.61, "onset_above_band_gap_eV": 0.73, "onset_of_direct_absorption_at_10_per_μm_eV": 6.27, "direct_absorption_at_589_nm_per_μm": 0, "efficiency_of_an_ideal_solar_cell_0.5_μm_thick_by_direct_absorption_percent": 0.0}, "ground_state": {"method": "r²SCAN", "program": "dft", "energy_above_hull_meV_per_atom": 0, "magnetic_order": "none"}, "notes_on_the_results": {"notes": ["Every transition is moved up by 0.88 eV, which makes the least direct gap 4.89 eV, as in HSE06. That is also its band gap, to within 0.02 eV.", "The transition across r²SCAN's least direct gap, at Γ, is forbidden or nearly so: its Kane energy 2|p|²/m is under 0.01 eV. The first transition at that point whose mean Kane energy is 1 eV or more lies 1.47 eV higher.", "Direct absorption that is under 1 per μm, but can still matter in a thick piece, begins at the least direct gap of 4.89 eV.", "The polarisations' onsets lie close together: their spread, from where one reaches 1 per μm to where all do, is 0.05 eV.", "Up to 12 eV, the mean ε₂, smoothed by 0.1 eV, has peaks of 3.7 at 6.7 eV and 4.1 at 8.6 eV."]}, "run_times": {"this_property": ["HSE06 single point with band energies (36 atoms, 12 k-points, bands at 6 k-points): 39 s on 32 vCPUs (Intel Xeon).", "r²SCAN single point with independent-particle optics (36 atoms, 32 k-points, 16-point k-mesh for the optics, 298 bands, k·p interpolation between the k-points): 49 s on 16 vCPUs (AMD EPYC).", "r²SCAN single point with independent-particle optics (36 atoms, 32 k-points, 1 k-point for the optics, 91 empty bands): 28 s on 16 vCPUs (AMD EPYC).", "Together these used 41 vCPU-minutes."]}}